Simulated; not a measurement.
{"formula": "Sr2ZrTiO6", "space_group": "Fm-3m", "property": "phonon spectrum", "method": {"name": "harmonic phonons by finite displacements in r²SCAN", "program": "Our DFT code for the forces and phonopy 4.13 for the interpolation, with our own scripts for the force constants and sums", "known_error": "In our tests of r²SCAN, 11 of 136 crystals with a measured structure had an imaginary mode, and in 7 crystals whose lowest mode was at 20i to 73i cm⁻¹, VASP's lay within 9 cm⁻¹ of it."}, "notes": ["The force constants are from frozen waves at 6 distinct wavevectors, on a superlattice that is at least 16 Å across.", "The LO–TO splitting is from Born charges and ε∞ found by perturbation theory in our DFT code with r²SCAN.", "The zone's boundary is listed only where a wave doubles the cell.", "The dispersion's lines are in the reciprocal axes of the conventional cell, and run from Γ up to the wave that doubles the primitive cell. A point with * is interpolated, which is least sure for the lowest branches, and can make a real mode imaginary. At ζ = 0 the longitudinal modes have their shift for that direction.", "A negative frequency is an imaginary one.", "The remaining notes are on the crystal's structure and ground state.", "The gap in r²SCAN is typically 20 to 30% too narrow, by our tests."], "caution": "Some of these results are doubtful; see the notes after them.", "values": {"has_imaginary_modes": true, "most_imaginary_frequency_cm-1": -138, "most_imaginary_at": "Γ", "highest_frequency_cm-1": 852, "optical_frequencies_at_gamma_cm-1": [-138, -138, -138, 68, 68, 68, 107, 107, 107, 192, 192, 192, 192, 192, 192, 379, 379, 379, 407, 407, 407, 547, 547, 547, 549, 549, 852], "frequencies_at_zone_boundary_cm-1": {"X": [-119, 77, 77, 83, 83, 86, 124, 124, 147, 155, 186, 186, 226, 226, 232, 245, 259, 259, 310, 310, 425, 425, 432, 484, 511, 528, 528, 565, 771, 821], "L": [82, 82, 84, 84, 93, 96, 97, 98, 98, 127, 130, 130, 247, 259, 259, 275, 292, 292, 351, 351, 354, 354, 428, 461, 541, 541, 563, 563, 815, 821]}, "dispersion_cm-1": {"(ζ, 0, 0)": {"ζ = 0": [-138, -138, -138, 0, 0, 0, 68, 68, 107, 107, 107, 138, 192, 192, 192, 192, 192, 357, 379, 379, 407, 407, 407, 437, 547, 547, 549, 549, 773, 852], "ζ = 1/2": [-129, 54, 54, 77, 77, 92, 92, 97, 117, 117, 124, 189, 189, 197, 214, 236, 236, 277, 351, 351, 417, 417, 420, 456, 538, 538, 540, 557, 776, 840], "ζ = 1": [-119, 77, 77, 83, 83, 86, 124, 124, 147, 155, 186, 186, 226, 226, 232, 245, 259, 259, 310, 310, 425, 425, 432, 484, 511, 528, 528, 565, 771, 821]}, "(ζ, ζ, 0)": {"ζ = 0": [-138, -138, -138, 0, 0, 0, 68, 68, 107, 107, 107, 138, 192, 192, 192, 192, 192, 357, 379, 379, 407, 407, 407, 437, 547, 547, 549, 549, 773, 852], "ζ = 1/2": [61, 70, 70, 83, 91, 95, 98, 108, 108, 129, 140, 189, 200, 224, 246, 269, 271, 298, 342, 349, 372, 374, 454, 455, 530, 537, 555, 566, 798, 826], "ζ = 1": [-119, 77, 77, 83, 83, 86, 124, 124, 147, 155, 186, 186, 226, 226, 232, 245, 259, 259, 310, 310, 425, 425, 432, 484, 511, 528, 528, 565, 771, 821]}, "(ζ, ζ, ζ)": {"ζ = 0": [-138, -138, -138, 0, 0, 0, 68, 68, 107, 107, 107, 138, 192, 192, 192, 192, 192, 357, 379, 379, 407, 407, 407, 437, 547, 547, 549, 549, 773, 852], "ζ = 1/4*": [-95, -76, -76, 57, 57, 94, 98, 98, 108, 114, 114, 159, 176, 215, 215, 248, 248, 333, 351, 351, 398, 398, 417, 451, 541, 541, 558, 558, 778, 846], "ζ = 1/2": [82, 82, 84, 84, 93, 96, 97, 98, 98, 127, 130, 130, 247, 259, 259, 275, 292, 292, 351, 351, 354, 354, 428, 461, 541, 541, 563, 563, 815, 821]}}, "density_of_states": {"bin_width_cm-1": 50, "percent_of_modes": [1, 19, 11, 9, 9, 7, 7, 6, 4, 4, 8, 5, 0, 0, 0, 3, 4, 0], "percent_imaginary": 3.0}, "mean_frequency_cm-1": null, "zero_point_energy_meV_per_atom": null, "vibrational_entropy_J_per_K_mol_atoms": null, "isochoric_heat_capacity_J_per_K_mol_atoms": null}, "structure": {"cell": {"a": 8.049}, "sites": [["Sr", "8c", 0.25, 0.25, 0.25], ["Zr", "4a", 0, 0, 0], ["Ti", "4b", 0.5, 0.5, 0.5], ["O", "24e", 0.2574, 0, 0]], "relaxed_in": "r²SCAN", "starting_structure": "a calculated one from the Materials Project"}, "ground_state": {"method": "r²SCAN", "program": "our DFT code", "energy_above_hull_meV_per_atom": 27, "magnetic_order": "none"}, "notes_on_the_results": {"notes": ["There are imaginary modes at 3 of the 6 wavevectors that were calculated. The lowest calculated mode is 138i cm⁻¹ at Γ. It has 100% of its kinetic energy on O. O moves furthest. So the crystal would distort at 0 K, unless zero-point motion prevents it. Heat can make such a structure stable, which harmonic phonons can't show.", "The optical frequencies at Γ are without the shift of the longitudinal modes, which takes none above the highest.", "The sums over the modes don't count as values, since they need every mode to be real. With every imaginary mode, which is 3.0% of all, taken as a real one of the same size, the sums over the zone give a mean frequency of 297 cm⁻¹, a zero-point energy of 55.3 meV per atom, and at 298 K an entropy of 25.4 and a heat capacity of 20.4 J/(K·mol of atoms). The lowest gap in the spectrum runs from 484 to 511 cm⁻¹.", "The remaining notes are on the crystal's structure and ground state.", "Another structure of this formula, one from the Materials Project in space group I4/m, lies 13 meV per atom below the crystal."]}, "run_times": {"this_property": ["Our DFT code, r²SCAN single point, 5 runs (10 atoms, 128 k-points): 5 to 24 s each on 4 vCPUs, summing to 74 s.", "Our DFT code, r²SCAN single point, 20 runs: from 6 s (20 atoms, 64 k-points) to 38 s (40 atoms, 32 k-points) on 16 vCPUs, summing to 5.0 min.", "Our DFT code, r²SCAN DFPT permittivity and Born charges with their ground state (10 atoms, 5×5×5 k-mesh, further k-points of its own for the field's response): 12 s on 4 vCPUs (AMD EPYC).", "phonopy, phonon spectrum and thermal properties from given force constants (10 atoms): 3 s on 4 vCPUs (AMD EPYC).", "phonopy, phonon density of states from given force constants (10 atoms): 2 s on 4 vCPUs (AMD EPYC).", "phonopy, phonon dispersion from given force constants (10 atoms): 2 s on 4 vCPUs (AMD EPYC).", "Together these used 85 vCPU-minutes."]}}